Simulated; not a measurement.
{"formula": "SiCl3F", "space_group": "Pnma", "property": "Bader charges", "method": {"name": "r²SCAN+rVV10, with Bader's analysis of the density", "program": "our DFT code", "known_error": "In our tests on over 100 crystals, our DFT code's and VASP's mean charges of an element differed by 0.01 e in the median, and by about 0.3 e at most, in perchlorates, where our DFT code's match a calculation with all the electrons."}, "notes": ["A Bader charge is not an oxidation state: in a salt it's usually smaller, and in an alloy it also counts how the atoms share the space.", "Our own script averages the atoms' charges, and gives any maximum of the density on a bond between two like atoms of a non-metal or metalloid to those atoms.", "The remaining notes are on the crystal's structure and ground state.", "In a crystal of molecules, the gap in r²SCAN+rVV10 was typically 35 to 45% narrower than by G₀W₀ in our tests."], "caution": "The crystal's structure or ground state is in some doubt; see the notes after the results.", "values": {"mean_charges_e": {"Si": 3.12, "Cl": -0.75, "F": -0.87}, "mean_basin_volumes_Å3": {"Si": 3.8, "Cl": 34.7, "F": 17.4}}, "structure": {"cell": {"a": 9.08, "b": 9.224, "c": 6.234}, "sites": [["Si", "4c", 0.0571, 0.25, 0.0998], ["Cl", "4c", 0.1695, 0.25, 0.8218], ["Cl", "8d", 0.1013, 0.0696, 0.2701], ["F", "4c", 0.3873, 0.25, 0.4525]], "relaxed_in": "r²SCAN+rVV10", "starting_structure": "a calculated one, made by putting other elements into a structure from the Materials Project or the Crystallography Open Database and relaxing it with the learned potential PET-OMat"}, "ground_state": {"method": "r²SCAN+rVV10", "program": "our DFT code", "energy_above_hull_meV_per_atom": 17, "magnetic_order": "none"}, "notes_on_the_results": {"notes": ["The basins leave out 4% of the cell, where the density is under 0.001 electrons per bohr³.", "The remaining notes are on the crystal's structure and ground state.", "The crystal's relaxation moved far from the starting structure."]}, "run_times": {"this_property": ["Our DFT code, r²SCAN+rVV10 single point with Bader charges (20 atoms, 72 k-points): 14 s on 16 vCPUs (Intel Xeon)."]}}